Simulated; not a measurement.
{"formula": "Ba3Ir2O9", "space_group": "R-3c", "property": "Mössbauer parameters", "of": {"nucleus": "193Ir"}, "method": {"name": "r²SCAN", "program": "dft", "known_error": "These runs use the DFT code's usual PAW data, as the ground state did."}, "notes": ["The hyperfine field rests on the calculated magnetic order, leaves out its orbital and dipolar parts, which can be as large, and isn't given as a value. It has hardly been tested at this nucleus, and may be several times off.", "Spin–orbit coupling is left out, which can move the gradients at and beside Ir. In our tests it moved some heavy elements' by next to nothing, and Bi's in Bi₂Se₃ by over half.", "The gradients are those of the magnetic state, whose order, uneven filling of the orbitals or slight distortion can give a site a gradient or an asymmetry that the structure's symmetry forbids.", "The gradient at Ir depends on how its open d shell is filled, which spin–orbit coupling, left out here, can change. In our tests on four salts of Fe with nearly degenerate d orbitals, the splittings were mostly 1.6 to 3 times too large.", "The remaining notes are on the crystal's structure and ground state.", "With spin–orbit coupling a gap in r²SCAN is usually too narrow, so it needn't be nearer the real one than the gap without.", "The magnetic orders were compared without spin–orbit coupling, which is strong on Ir, and can change which is lowest.", "r²SCAN can choose the wrong magnetic order, or give one to a crystal that really has none."], "caution": "The crystal's structure or ground state is in some doubt; see the notes after the results.", "structure": {"cell": {"a": 10.042, "c": 14.025}, "sites": [["Ba", "18e", 0.3361, 0, 0.25], ["Ir", "12c", 0, 0, 0.1498], ["O", "18e", 0.852, 0, 0.25], ["O", "36f", 0.0013, 0.1635, 0.4127]], "relaxed_in": "r²SCAN", "starting_structure": "a calculated one from the Alexandria database"}, "values": {"sites": {"Ir": {"isomer_shift_mm_per_s": 0.84, "quadrupole_splitting_mm_per_s": -0.11, "Vzz_1e21_V_per_m2": -0.68, "asymmetry": 0, "Vzz_axis": "along c", "contact_hyperfine_field_T": null}}}, "ground_state": {"method": "r²SCAN", "program": "dft", "energy_above_hull_meV_per_atom": 0, "magnetic_order": "antiferromagnetic"}, "notes_on_the_results": {"notes": ["The parameters are for atoms at rest. Velocities are for the γ ray of 73 keV. The splitting has the sign of eQVzz, for the ground level's tabulated quadrupole moment Q of +751 mb (Stone, IAEA, INDC(NDS)-0833, 2021).", "At Ir the calculation gives a contact hyperfine field of size 88.6 T.", "By Löwdin's projections in the DFT code, Ir's d orbitals hold 6.65 electrons, and dxy + dx²−y² − (dxz + dyz)/2 − dz² is −0.06, with z along the axis of Vzz. These counts move charge from anions to cations, so they compare only between sites with like neighbours, and to about 0.03 electron. A positive imbalance makes Vzz more positive, but uneven p orbitals, which aren't counted, often outweigh it.", "The isomer shift is against Ir metal, from the density at the nucleus by a straight line that is fitted to the measured shifts of 7 sites. So few sites make the known error itself unsure, and five of them are complex ions, which we calculated in salts of our own choice.", "The remaining notes are on the crystal's structure and ground state.", "Without a U, the gap in r²SCAN of a compound with moments on an open d shell can be several times too narrow."]}, "run_times": {"this_property": ["r²SCAN single point with electric field gradients (28 atoms, 108 k-points, spin-polarised): 1.9 min on 4 vCPUs (Intel Xeon).", "r²SCAN single point (28 atoms, 108 k-points, spin-polarised): 47 s on 16 vCPUs (AMD EPYC).", "Together these used 20 vCPU-minutes."]}}